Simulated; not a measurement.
{"step": "SiCl3N(C(CH3)(NCH3))(CH3)* → Me-amd* + SiCl3*", "abbreviations": {"Me-amd": "N,N'-dimethylacetamidinate, C4H9N2"}, "face": "ScSi(010)", "about": "Part of a network of reactions for the thermal atomic layer deposition of ScSi on itself. The slab was cut from the crystal at rev-vdW-DF2's lattice (a = 3.975, b = 9.870, c = 3.658 Å), and is 7.6 Å thick, with its lowest 50% of atoms held and Sc and Si outermost. In rev-vdW-DF2 it had the lowest surface energy of 26 endings of 9 low-index faces that aren't polar, each in its smallest cell, at chemical potentials midway between those of the film's equilibria with its two neighbouring solids. In rev-vdW-DF2's tests of this slab with Cl, CO and an adatom, a finer k-mesh than the energies' moved an energy of adsorption by up to 0.01 eV (0.6%), a wider cell (where the site was the same) by 0.007 eV (0.3%), and more held layers by 0.02 eV (1.1%), where the percentages are of those energies' mean size. Its low work function can bring the program's warning of density in the vacuum, but 7.5 Å more vacuum moved the energies of HN(CH₃)₂, CH₃ and Br by at most 0.001 eV (0.1% of their binding).", "method": "Plane-wave PAW DFT in our DFT code. rev-vdW-DF2 made the structures and vibrations, from starts that learned potentials proposed, and r²SCAN+rVV10, optB88-vdW and RPBE are single points on those structures. optB88-vdW is close kin to rev-vdW-DF2, so their agreement shows little, and RPBE has no dispersion, so it binds large fragments too weakly. A star marks what is adsorbed. Each fragment is alone in its cell on a clean face, where a film that grows is crowded and rough. Energies are electronic, with no zero-point energy unless they say so. The slab is Sc44Si44, with its lowest 44 atoms held, in a cell of 1.60 nm² by 27.5 Å, with a dipole correction. Its k-mesh is 2×2 shifted for structures and 2×2 shifted for energies, which are extrapolated from a Gaussian smearing of 0.2 eV. Each energy had a search for lower electronic states. rev-vdW-DF2's also tested for a magnet, and the other methods have spin only where it found one. Wavenumbers are with the slab held still, so by the reduced mass the stretch of a bond to one of its atoms is too low, by up to about half where that atom is much the lighter. Reactants and products are each at their lowest found, and apart, from runs that aren't among those timed here. For a metal complex that any cycle doses, a whole silane, H2, O2, O3 and N2O, that is only among the forms in which it lands from the gas. Free molecules and solids were relaxed in rev-vdW-DF2 too, in cells and meshes of their own, and each method has one cutoff for them and the slab. Atoms count as bonded within 1.22 times the sum of their covalent radii plus 0.1 Å, and hollows of different stacking aren't told apart.", "search": "The learned potential PET-MAD began 36 scans and 80 guesses with the bonds half made, and refined the lowest. Another learned potential climbed from 32 copies of the lowest tops. DFT tried 3 of the lowest paths, and a lower one may exist. Moves between sites and conformers are taken to be faster than the step. One calculator jumped between all these structures, which is the likely cause of any warning on its trajectory's energy.", "known_errors": ["Against 15 barriers of small molecules on Ru, Rh, Ir and NiAl, derived from measurements (three are those of functionals that match molecular beams, one of them RPBE), the mean absolute error was 0.41 eV (46% of the mean size) in rev-vdW-DF2, 0.50 (55%) in r²SCAN+rVV10, 0.35 (39%) in optB88-vdW and 0.16 (18%) in RPBE. On average rev-vdW-DF2 put the 7 from the gas 0.56 eV (77%) too low, the 5 splittings on the surface 0.29 eV (31%) too low and the 3 recombinations 0.28 eV (22%) too high. In rev-vdW-DF2, 29 differences between them of over 0.2 eV (0.87 on average) were 58% off, and 86% had the right sign. So rev-vdW-DF2 missed our pass mark (0.2 eV and 25%, with differences under 50% off and 85% right in sign). RPBE met it. Trends between faces are barely tested. No measured case had a halogen, a precursor or a large ligand, or was on Mo or a silicide.", "A random 162 steps were searched again on PET-MAD alone, about three times as hard and from another seed. In rev-vdW-DF2 its top was over 0.1 eV lower (about 14% of a typical barrier) in 24, and that much higher in 11. Only 10 of the lower ones were converged saddles that lead to the products, and those were at most 0.5 eV lower.", "As a test of the program alone, VASP made r²SCAN+rVV10 single points on the same structures for 1099 steps of smaller fragments without spin. Its barriers differed from our DFT code's by a mean 0.004 eV (0.6% of their mean size), and by at most 0.03."], "outcome": "On the lowest proposed path DFT couldn't converge this step's saddle, so the barrier is only an estimate, which may be too high or too low. The top is no stationary point: DFT relaxed it with its reacting coordinates held where PET-MAD's path was highest, and with springs on any other bond within the adsorbate that was about to part. Its distances from the slab were held too, as a first relaxation slid away from that point or was otherwise unsound. ", "in_rev-vdW-DF2": {"apart": {"Me-amd*": "N to 1 Sc (×2)", "SiCl3*": "Si to 1 Sc; Cl to 1 Sc; Cl to 2 Sc"}, "at_the_top": {"bonds_to_the_slab_Å": {"N5–Sc(s)": [2.35], "Cl17–Sc(s)": [2.74], "Cl19–Sc(s)": [2.72]}, "own_bonds_Å": {"C1–N5": 1.47, "N5–C6": 1.32, "C6–C7": 1.51, "C6–N11": 1.37, "N11–C12": 1.47, "N11–Si16": 1.73, "Si16–Cl17": 2.6, "Si16–Cl18": 2.09, "Si16–Cl19": 2.59}, "bader_charge_e": -1.43, "bader_charges_e": {"C1": 0.27, "N5": -1.18, "C6": 0.99, "C7": 0.01, "N11": -1.44, "C12": 0.32, "Si16": 1.7, "Cl17": -0.72, "Cl18": -0.76, "Cl19": -0.71}, "work_function_eV": {"clean": 2.94, "with_it": 3.75}, "d_band_centre_of_the_bonded_atoms_when_clean_eV": 1.38, "largest_move_of_a_slab_atom_Å": 0.22, "wavenumbers_cm-1": "125i 104i 70i 42i 24 28 39 48 61 78 98 106 122 144 151 173 183 223 233 272 308 326 389 457 475 504 574 686 861 963 1000 1042 1046 1062 1106 1126 1171 1304 1342 1359 1373 1400 1411 1420 1424 1430 1461 1491 2805 2814 2903 2937 2941 2982 2993 3041 3068", "structure_Å": "C1 0.00 0.00 2.69; H2 0.31 -0.79 1.98; H3 0.09 -0.44 3.70; H4 -1.08 0.24 2.53; N5 0.86 1.17 2.50; C6 0.69 2.13 3.40; C7 -0.41 2.07 4.43; H8 -0.24 1.21 5.09; H9 -1.40 1.94 3.97; H10 -0.43 2.97 5.06; N11 1.53 3.21 3.49; C12 2.95 3.05 3.13; H13 3.21 1.98 3.16; H14 3.58 3.63 3.82; H15 3.13 3.44 2.10; Si16 0.97 4.84 3.58; Cl17 2.89 6.33 2.66; Cl18 0.79 5.34 5.59; Cl19 -1.47 4.68 2.73; Sc(s) 1.36 1.23 0.21; Sc(s) 2.12 6.66 0.05; Sc(s) -0.96 4.43 0.07"}}, "notes": ["SiCl3N(C(CH3)(NCH3))(CH3)* has no energy, as it relaxed to SiCl2N(C(CH3)(NCH3))(CH3)* + Cl*.", "Whatever has over nine atoms other than H is in a wider cell than the rest. Each energy is taken against its own cell's clean slab."], "run_times": ["a search for a fragment's poses with the learned potential PET-MAD (107 atoms): 1,600 s on 16 vCPUs (Intel Xeon).", "a search for a step's saddles with the learned potential PET-MAD (107 atoms): 4,089 s on 16 vCPUs (Intel Xeon).", "rev-vdW-DF2 search for a saddle and its ends in our DFT code, with the learned potential PET-MAD choosing the steps (107 atoms): 1,228 s on 16 vCPUs (AMD EPYC).", "rev-vdW-DF2 relaxation of a slab in our DFT code (88 atoms): 95 s on 16 vCPUs (Intel Xeon).", "rev-vdW-DF2 single point on a slab in our DFT code, with a search for lower electronic states, 3 runs (88 to 107 atoms): 34 to 303 s each on 16 vCPUs (AMD EPYC).", "r²SCAN+rVV10 single point on a slab in our DFT code, with a search for lower electronic states, 2 runs (88 to 107 atoms): 173 to 219 s each on 16 vCPUs (Intel Xeon).", "optB88-vdW single point on a slab in our DFT code, with a search for lower electronic states, 2 runs (88 to 107 atoms): 49 to 160 s each on 16 vCPUs (AMD EPYC, Intel Xeon).", "RPBE single point on a slab in our DFT code, with a search for lower electronic states, 2 runs (88 to 107 atoms): 48 to 80 s each on 16 vCPUs (Intel Xeon).", "searches for saddles and their ends with a learned potential, and not DFT (107 atoms): 31 s on one shared H100.", "rev-vdW-DF2 relaxation of a held top in our DFT code, with the learned potential PET-MAD choosing the steps (107 atoms): 724 s on 16 vCPUs (Intel Xeon).", "rev-vdW-DF2 force constants of an adsorbate by finite differences in our DFT code, 4 runs (107 atoms): 632 to 1,392 s each on 16 vCPUs (AMD EPYC, Intel Xeon)."]}